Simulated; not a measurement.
{"formula": "Mn24Ni5", "space_group": "C2", "property": "relaxed structure and formation energy", "method": {"name": "r²SCAN", "program": "dft", "known_error": "On magnetic metals in our tests, it missed measured formation enthalpies by 0.08 eV per atom and volumes by 2% on average. Its competing phases and elements may have used any of our builds. Put on one zero, their energies agreed within 0.13 meV per atom in nine of ten, but about one magnetic run in fifty ended in another state."}, "notes": ["A learned potential took the relaxation's first steps, and DFT finished it. No distortion of lower symmetry was looked for, except any that an order of spins or orbitals brings, so the crystal may be unstable against one.", "The hull is built from a list of measured and predicted phases of these elements, in the same method. Most of those were relaxed by a learned potential and then loosely by DFT, which in a few left the potential's cell as it was.", "In our tests the cohesive energies of 22 transition metals missed by 0.4 eV per atom on average, and a compound carries its elements' errors in proportion.", "The states at the Fermi level are averaged over about 0.1 eV.", "A label such as Mn1 counts that element's sites, in the structure's order.", "The formation energy is relative to antiferromagnetic δ-Mn (lower in r²SCAN than its usual form) and ferromagnetic fcc Ni.", "Our list of phases has no other structure of this formula, so none was compared.", "r²SCAN can give a metal moments that are too large, or that the real one lacks, and can choose the wrong order.", "r²SCAN's large moments on Mn made several metals' volumes over 5% too large in our tests."], "caution": "Some of these results are doubtful; see the notes after them.", "structure": {"cell": {"a": 12.93, "b": 9.106, "c": 9.217, "beta": 134.41}, "sites": [["Mn", "4c", 0.0419, 0, 0.4022], ["Mn", "4c", 0.0474, 0.288, 0.6852], ["Mn", "4c", 0.0853, 0.7371, 0.3554], ["Mn", "4c", 0.0874, 0.9294, 0.1697], ["Mn", "4c", 0.0877, 0.3737, 1], ["Mn", "4c", 0.0879, 0.5537, 0.8066], ["Mn", "4c", 0.1391, 0.1889, 0.2834], ["Mn", "4c", 0.1407, 0.7827, 0.6765], ["Mn", "4c", 0.1424, 0.5008, 0.5934], ["Mn", "4c", 0.1496, 0.1088, 0.9982], ["Mn", "4c", 0.2166, 0.2342, 0.6236], ["Mn", "4c", 0.2204, 0.0496, 0.7996], ["Ni", "2a", 0, 0.6483, 0], ["Ni", "4c", 0.1723, 0.4686, 0.3508], ["Ni", "4c", 0.1772, 0.8262, 0.9914]], "relaxed_in": "r²SCAN", "before_relaxation": {"source": "a calculated one from the Alexandria database", "space_group": "I-43m", "cell": {"a": 8.582}, "sites": [["Mn", "24g", 0.0895, 0.0895, 0.2845], ["Mn", "24g", 0.1438, 0.1438, 0.5329], ["Ni", "2a", 0, 0, 0], ["Ni", "8c", 0.322, 0.322, 0.322]]}}, "values": {"formation_energy_eV_per_atom": 0.047, "energy_above_hull_meV_per_atom": 149, "cohesive_energy_eV_per_atom": 3.43, "band_gap_eV": 0.0, "states_at_fermi_level_per_eV_per_atom": 0.62, "unenhanced_sommerfeld_coefficient_mJ_per_K2_per_mol_of_atoms": 1.46, "density_g_per_cm3": 6.91, "volume_Å3_per_atom": 13.37, "magnetic_order": "antiferromagnetic", "kind_of_order_is_decided_in_this_method": true, "net_moment_μB_per_formula_unit": 0.0, "dimensions_of_bonding": 3, "is_polar": true, "nearest_neighbours_Å": {"Mn–Mn": 2.24, "Mn–Ni": 2.54}, "neighbours": {"Mn1, Mn2 and Mn8": "11 Mn at 2.52 to 2.82 Å and 2 Ni (1 at 2.61 to 2.67 and 1 at 3.05 to 3.10 Å)", "Mn3": "8 Mn at 2.31 to 2.78 Å and 4 Ni (3 at 2.69 to 2.75 and 1 at 3.12 Å) [distorted icosahedron]", "Mn4": "8 Mn at 2.24 to 2.80 Å and 3 Ni (1 at 2.76, 1 at 2.77 and 1 at 2.79 Å)", "Mn5, Mn6 and Mn12": "8 Mn at 2.27 to 2.77 Å and 4 Ni at 2.66 to 3.02 Å [distorted icosahedron]", "Mn7 and Mn10": "11 Mn at 2.48 to 2.86 Å and 2 Ni (1 at 2.59 to 2.60 and 1 at 2.94 to 3.14 Å)", "Mn9": "1 Ni at 2.54 Å and 11 Mn at 2.55 to 2.86 Å", "Mn11": "8 Mn at 2.31 to 2.71 Å and 4 Ni at 2.74 to 3.03 Å [distorted icosahedron]", "Ni1": "12 Mn at 2.75 to 2.88 Å and 4 Ni (2 at 2.83 and 2 at 2.85 Å)", "Ni2": "15 Mn at 2.54 to 3.18 Å and 1 Ni at 2.83 Å", "Ni3": "14 Mn at 2.60 to 3.05 Å and 1 Ni at 2.85 Å"}, "lowest_mixture_of_other_formulas": [{"formula": "Mn", "share_of_atoms": 0.569}, {"formula": "Mn3Ni2", "space_group": "P4/mmm", "share_of_atoms": 0.431, "formation_energy_eV_per_atom": -0.235, "structure_is_by_analogy": true}], "energy_above_that_mixture_meV_per_atom": 149}, "notes_on_the_results": {"notes": ["The crystal's relaxation began in space group I-43m with 29 atoms in the primitive cell, and didn't keep that symmetry.", "A non-collinear magnetic order, of which none was calculated, is likely to be lower."]}, "run_times": {"relaxation_and_ground_state": ["The learned potential PET-OMat, first guess at the structure, which DFT may not use (29 atoms): 11 s on 4 vCPUs (Intel Xeon).", "r²SCAN single point (29 atoms, 3×3×3 k-mesh, spin-polarised): 1.9 min on 16 vCPUs (AMD EPYC).", "r²SCAN single point (29 atoms, 5×5×5 k-mesh, spin-polarised, light settings): 7.7 min on 4 vCPUs (Intel Xeon Platinum 8488C).", "r²SCAN single point, 3 runs (29 atoms, 5×5×5 k-mesh, spin-polarised, light settings): 20 to 24 min each on 32 vCPUs (Intel Xeon), summing to 65 min.", "r²SCAN relaxation, 2 runs (29 atoms, 5×5×5 k-mesh, spin-polarised): 81 s (2 steps) and 4.7 min (7 steps) on 4 vCPUs.", "r²SCAN relaxation, 3 runs (spin-polarised): from 2.1 min (29 atoms, 5×5×5 k-mesh, 7 steps) to 11 min (58 atoms, 48 k-points, 7 steps) on 16 vCPUs (AMD EPYC), summing to 15 min.", "r²SCAN relaxation (29 atoms, 5×5×5 k-mesh, spin-polarised, 8 steps): 9 s on one H100 GPU.", "r²SCAN single point, 60 runs (spin-polarised): from 18 s (29 atoms, 5×5×5 k-mesh, light settings) to 5.8 min (58 atoms, 128 k-points) on 16 vCPUs, summing to 1.8 h.", "r²SCAN single point, 28 runs (spin-polarised, light settings): from 39 s (29 atoms, 128 k-points) to 11 min (29 atoms, 5×5×5 k-mesh) on 4 vCPUs, summing to 99 min.", "r²SCAN single point, 11 runs (spin-polarised, light settings): from 3 s (29 atoms, 5×5×5 k-mesh) to 9 s (58 atoms, 64 k-points) on one H100 GPU, summing to 64 s.", "r²SCAN single point, with its SCF unconverged, 3 runs (29 atoms, 5×5×5 k-mesh, spin-polarised, light settings): 18 to 21 min each on 16 vCPUs (AMD EPYC), summing to 59 min.", "r²SCAN relaxation, with its SCF unconverged (29 atoms, 5×5×5 k-mesh, spin-polarised, 3 steps): 80 min on 4 vCPUs (Intel Xeon Platinum 8488C).", "r²SCAN relaxation (29 atoms, 5×5×5 k-mesh, spin-polarised, 13 steps): 28 min on 32 vCPUs (AMD EPYC).", "r²SCAN single point with band energies (58 atoms, 128 k-points, bands at 102 k-points, spin-polarised): 14 min on 16 vCPUs (AMD EPYC).", "Together these used 115 vCPU-hours and 73 s of an H100."]}}